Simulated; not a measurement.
{"formula": "Ca2Pt2Ga", "space_group": "C2/c", "property": "electron–phonon coupling and superconductivity", "method": {"name": "Harmonic phonons and their coupling to the electrons by linear response in r²SCAN, without spin–orbit coupling, and then the isotropic Eliashberg equations, with an assumed μ* of 0.13, the conventional value (arXiv:cond-mat/9604124), which we take at the phonons' root mean square energy", "program": "dft", "known_error": "In our tests on 39 superconductors it gave 0.3 to 5.5 times the measured transition temperature, and typically 1.3 times, on 20 its λ was typically 1.5 times the value inferred from experiment, and a few metals that hardly superconduct, or don't, got transitions of up to 12 K."}, "notes": ["The mesh of phonons stands for a supercell 11 Å wide. The electrons' smearing of 0.4 eV, with which the phonons were calculated, can hide a weak charge-density wave. For the sums over the Fermi surface, the phonons and their coupling were interpolated onto a much denser mesh.", "Spin–orbit coupling is left out, which may matter with Pt.", "A transition temperature of zero means that none was found down to 0.1 K."], "caution": "Some of these results are doubtful; see the notes after them.", "structure": {"cell": {"a": 9.816, "b": 5.656, "c": 7.786, "beta": 102.49}, "sites": [["Ca", "8f", 0.1499, 0.1365, 0.1496], ["Pt", "8f", 0.1303, 0.3658, 0.5031], ["Ga", "4e", 0, 0.6264, 0.25]], "relaxed_in": "r²SCAN", "starting_structure": "a calculated one from the Materials Project"}, "values": {"electron_phonon_coupling_lambda": 0.31, "lambda_by_the_element_that_moves": {"Ca": 0.08, "Pt": 0.17, "Ga": 0.06}, "three_lowest_branches_share_of_lambda_percent": 14, "most_strongly_coupled_share_of_the_zone_that_gives_half_of_lambda_percent": 33, "superconducting_temperature_K": 0.0, "superconducting_temperature_at_other_mu_star_K": {"0.10": 0, "0.16": 0}, "superconducting_temperature_anisotropic_K": 0.0, "sommerfeld_coefficient_with_phonon_enhancement_mJ_per_K2_per_mol_of_formula_units": 5.3, "states_of_both_spins_at_fermi_level_per_eV_per_atom": 0.35, "plasma_energy_eV": 2.5, "root_mean_square_fermi_speed_1e6_m_per_s": 0.38, "coupling_weighted_logarithmic_mean_phonon_energy_meV": 13, "coupling_weighted_root_mean_square_phonon_energy_meV": 16, "lambda_times_mean_square_phonon_energy_meV2": 73, "phonon_energy_below_which_half_of_lambda_lies_meV": 13, "highest_phonon_energy_meV": 30}, "ground_state": {"method": "r²SCAN", "program": "dft", "energy_above_hull_meV_per_atom": 0, "magnetic_order": "none"}, "notes_on_the_results": {"notes": ["The density of states is averaged over much less than 0.1 eV, and a mean over that range differs from it.", "With an eighth of the points on the mesh for the Fermi surface, λ comes out 1% lower. The full mesh's density of states is within 3% of the converged one. The phonons' own mesh wasn't refined. The phonons were calculated directly at none of the wavevectors that would double the primitive cell, so an instability there could be missed."]}, "run_times": {"this_property": ["r²SCAN single point (10 atoms, 48 k-points): 7 s on 4 vCPUs (Intel Xeon).", "r²SCAN single point (10 atoms, 400 k-points): 19 s on 16 vCPUs (Intel Xeon).", "r²SCAN relaxation (10 atoms, 200 k-points, 4 steps): 11 s on 16 vCPUs (Intel Xeon).", "r²SCAN DFPT electron–phonon coupling with its ground state, Boltzmann resistivity and Eliashberg equations (10 atoms, 243 k-points, 9-point q-mesh, 4,608-point fine k- and q-mesh): 35 min on 60 vCPUs (Intel Xeon).", "Together these used 35 vCPU-hours."]}}